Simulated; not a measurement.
{"series": "A molecule parts over two of the surface's atoms (the proton's relay: none; the surface: GaN(0001), with three Cl for every four top Ga atoms; the site: 1; the cation's halogens: Cl₂; the atoms to which its halves are drawn: Ga and N)", "what_changes": "the etchant", "about": "These values are gathered from the members' own records, and the series may have further members that aren't given here. A pair of members is compared in the methods that have both. The methods disagree on it if two put it in opposite orders, each by more than any stated margin, and it's otherwise too close to tell if one is within that margin. Signs are counted likewise. A percentage is null where the mean size is within the margin. Agreement between methods doesn't show that they're right.", "quantities": [{"quantity": "the adsorption energy, in eV", "methods_and_checks": ["Plane-wave PAW DFT on slabs in the DFT code, with no zero-point terms. A learned potential proposed the structures, r²SCAN+rVV10 converged them, and any other method is a single point on those. This sort of step hasn't been checked against measurements. Where 17 saddles from the same search were set against experiments, mostly for small molecules on silicon and metals, r²SCAN+rVV10's energy from the gas was off by 0.38 eV on average (70% of their mean size), and too low in 16. RPBE has no dispersion term, so can put a state that dispersion binds, as it does a large adsorbed molecule, far too high. The methods' agreement is therefore also counted without it."], "members": [{"member": "HCl", "note": "Its own record lists a doubt. Its path starts after some of the surface's atoms have changed their bonds, whose barrier wasn't calculated. In its path's product the new halogen also bridges to a second cation, Ga94.", "r²SCAN+rVV10": -0.2, "HSE06-D3(BJ)": -0.22, "rev-vdW-DF2": -0.17, "RPBE": 0.05, "ωB97M-V": -0.19}, {"member": "HF", "note": "Its own record lists a doubt. Its path starts after some of the surface's atoms have changed their bonds, whose barrier wasn't calculated.", "r²SCAN+rVV10": -0.52, "HSE06-D3(BJ)": -0.39, "rev-vdW-DF2": -0.28, "RPBE": 0.24, "ωB97M-V": -0.43}], "agreement": {"margin": 0.03, "all methods but RPBE": {"on_each_member's_sign": {"agree": 2, "disagree": 0}, "on_each_pair's_order": {"agree": 1, "disagree": 0}}, "all methods": {"on_each_member's_sign": {"agree": 0, "disagree": 2}, "on_each_pair's_order": {"agree": 0, "disagree": 1}}, "HSE06-D3(BJ) against r²SCAN+rVV10": {"on_each_member's_sign": {"agree": 2, "disagree": 0}, "on_each_pair's_order": {"agree": 1, "disagree": 0}, "mean_difference": 0.055, "mean_absolute_difference_as_percent_of_the_mean_size": 20.8, "mean_absolute_difference_in_changes_between_members_as_percent_of_their_mean_size": 46.9}, "rev-vdW-DF2 against r²SCAN+rVV10": {"on_each_member's_sign": {"agree": 2, "disagree": 0}, "on_each_pair's_order": {"agree": 1, "disagree": 0}, "mean_difference": 0.135, "mean_absolute_difference_as_percent_of_the_mean_size": 37.5, "mean_absolute_difference_in_changes_between_members_as_percent_of_their_mean_size": 65.6}, "ωB97M-V against r²SCAN+rVV10": {"on_each_member's_sign": {"agree": 2, "disagree": 0}, "on_each_pair's_order": {"agree": 1, "disagree": 0}, "mean_difference": 0.05, "mean_absolute_difference_as_percent_of_the_mean_size": 13.9, "mean_absolute_difference_in_changes_between_members_as_percent_of_their_mean_size": 25.0}, "RPBE against r²SCAN+rVV10": {"on_each_member's_sign": {"agree": 0, "disagree": 2}, "on_each_pair's_order": {"agree": 0, "disagree": 1}, "mean_difference": 0.505, "mean_absolute_difference_as_percent_of_the_mean_size": 140.3, "mean_absolute_difference_in_changes_between_members_as_percent_of_their_mean_size": 159.4}}}, {"quantity": "the reaction energy, in eV", "methods_and_checks": ["Plane-wave PAW DFT on slabs in the DFT code, with no zero-point terms. A learned potential proposed the structures, r²SCAN+rVV10 converged them, and any other method is a single point on those. This sort of step hasn't been checked against measurements. Where 17 saddles from the same search were set against experiments, mostly for small molecules on silicon and metals, r²SCAN+rVV10's energy from the gas was off by 0.38 eV on average (70% of their mean size), and too low in 16. RPBE has no dispersion term, so can put a state that dispersion binds, as it does a large adsorbed molecule, far too high. The methods' agreement is therefore also counted without it."], "members": [{"member": "HCl", "note": "Its own record lists a doubt. Its path starts after some of the surface's atoms have changed their bonds, whose barrier wasn't calculated. In its path's product the new halogen also bridges to a second cation, Ga94. Its path ends as *GaCl₂–Cl + H (on 1 N), where Cl115 is shared with Ga94 and Ga95.", "r²SCAN+rVV10": 0.78, "HSE06-D3(BJ)": 0.78, "rev-vdW-DF2": 0.97, "RPBE": 2.03, "ωB97M-V": 0.93}, {"member": "HF", "note": "Its own record lists a doubt. Its path starts after some of the surface's atoms have changed their bonds, whose barrier wasn't calculated. It's to the lowest product found, which is at another bond or site than the path. The lowest product also has Ga90–Cl110, Ga93–Cl112 and Ga96–Cl112 formed, and N84–Ga85 and Ga92–Cl109 parted, which its energy includes.", "r²SCAN+rVV10": 0.31, "HSE06-D3(BJ)": 0.57, "rev-vdW-DF2": 0.58, "RPBE": 1.21, "ωB97M-V": 0.45}], "agreement": {"margin": 0.03, "all methods but RPBE": {"on_each_member's_sign": {"agree": 2, "disagree": 0}, "on_each_pair's_order": {"agree": 1, "disagree": 0}}, "all methods": {"on_each_member's_sign": {"agree": 2, "disagree": 0}, "on_each_pair's_order": {"agree": 1, "disagree": 0}}, "HSE06-D3(BJ) against r²SCAN+rVV10": {"on_each_member's_sign": {"agree": 2, "disagree": 0}, "on_each_pair's_order": {"agree": 1, "disagree": 0}, "mean_difference": 0.13, "mean_absolute_difference_as_percent_of_the_mean_size": 23.9, "mean_absolute_difference_in_changes_between_members_as_percent_of_their_mean_size": 55.3}, "rev-vdW-DF2 against r²SCAN+rVV10": {"on_each_member's_sign": {"agree": 2, "disagree": 0}, "on_each_pair's_order": {"agree": 1, "disagree": 0}, "mean_difference": 0.23, "mean_absolute_difference_as_percent_of_the_mean_size": 42.2, "mean_absolute_difference_in_changes_between_members_as_percent_of_their_mean_size": 17.0}, "ωB97M-V against r²SCAN+rVV10": {"on_each_member's_sign": {"agree": 2, "disagree": 0}, "on_each_pair's_order": {"agree": 1, "disagree": 0}, "mean_difference": 0.145, "mean_absolute_difference_as_percent_of_the_mean_size": 26.6, "mean_absolute_difference_in_changes_between_members_as_percent_of_their_mean_size": 2.1}, "RPBE against r²SCAN+rVV10": {"on_each_member's_sign": {"agree": 2, "disagree": 0}, "on_each_pair's_order": {"agree": 1, "disagree": 0}, "mean_difference": 1.07, "mean_absolute_difference_as_percent_of_the_mean_size": 197.2, "mean_absolute_difference_in_changes_between_members_as_percent_of_their_mean_size": 74.5}}}]}